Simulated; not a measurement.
{"material": "amorphous In₉₅Zn₅ oxide", "family": "amorphous oxide semiconductors", "design": {"base": "In", "second": "Zn", "second_percent": 5, "third": null, "third_percent": 0, "fourth": null, "fourth_percent": 0}, "nominal_atomic_percent": {"In": 38.38, "O": 59.6, "Zn": 2.02}, "method": "One cell of this glass, which learned potentials quenched from the melt and DFT then relaxed. One cell's values scatter about the glass's. Springs kept the hot anions from pairing. So fast a quench leaves more disorder than a real glass has, and the composition may really crystallise or unmix. VASP then calculated the cells in r²SCAN+rVV10 at one k-point, without spin. A cell counts as relaxed if no force is over 0.15 eV/Å. A learned potential proposes how the ions follow a strain or a field, and directions in which it slides are pinned. That can leave one cell's modulus a fifth too high. The moduli are Voigt's averages, an upper bound. Neighbours are counted within 1.32 times the cation's usual distance to its three nearest anions, and their means are over the cations. The mean bond length averages each kind of bond's median. The formation energy is from the elements' crystals and molecules, whose runs had their own cutoff and k-meshes, with no correction. The electrons' responses are plain r²SCAN's. The spectrum is of independent electrons on a finer mesh, with the empty bands raised by HSE06's shift. Tauc's line is fitted where α is 30,000 to 200,000 per cm, and no gap is given where it ends well below the cells' lowest transitions. The index is at 633 nm, from ε∞ in a finite field, with that spectrum's dispersion.", "check_against_measurements": {"summary": "Against measurements on dense films and bulk glasses of oxides and oxynitrides, this method's mean error, and its root-mean-square error in a change, were: density 1% low and 5% (45 cases); Young's modulus 18% low and 21% (29 cases); index 1% high and 3% (34 cases); dielectric constant κ 3% low and 37% (76 cases); Tauc gap 13% low and 23% (31 cases, and 1 with no value). Over amorphous materials of all sorts, they were 1% high and 2% for 50 bond lengths, and 1% high and 13% for 53 coordination numbers. No formation energy or thermal conductivity was compared.", "properties": {"density": {"bar": "met", "least_change_taken_as_resolved": "12%"}, "Young's modulus": {"bar": "missed, with an error in a change of 21% (23% among films), against a bar of 11% and 64% for predicting no change", "least_change_taken_as_resolved": "26%"}, "refractive index": {"bar": "missed, with an error in a change of 4.1% among films, against a bar of 3.5% and 19% for predicting no change", "least_change_taken_as_resolved": "7%"}, "dielectric constant κ": {"bar": "missed, with an error in a change of 37% (45% among films), against a bar of 15% and 90% for predicting no change", "least_change_taken_as_resolved": "57%"}, "mean bond length": {"bar": "missed, with an error in a change of 2.7% among films, against a bar of 2% and 22% for predicting no change", "least_change_taken_as_resolved": "4%"}, "mean coordination number": {"bar": "missed, with an error in a change of 13% (15% among films), against a bar of 10% and 69% for predicting no change", "least_change_taken_as_resolved": "17%"}}}, "atoms_in_the_cell": {"In": 38, "O": 59, "Zn": 2}, "density_g_per_cm3": 6.653, "youngs_modulus_gpa": 95.548, "mean_coordination": 5.5, "mean_bond_length_angstrom": 2.151, "formation_energy_ev_per_atom": -1.746, "bulk_modulus_gpa": 96.588, "shear_modulus_gpa": 35.782, "failures": [], "structure_from_the_learned_potential": {"cubic_cell_side_angstrom": 11.104, "positions_angstrom": {"In": [[10.065, 6.428, 7.631], [10.44, 8.419, 5.435], [1.747, 10.126, 0.189], [2.974, 2.166, 4.442], [1.413, 2.125, 10.467], [4.697, 10.934, 10.336], [1.131, 5.338, 4.522], [10.34, 2.98, 5.335], [8.565, 6.015, 4.295], [2.057, 4.925, 1.093], [4.154, 2.364, 1.476], [7.555, 6.329, 9.621], [4.64, 4.979, 10.172], [10.503, 7.388, 10.632], [0.796, 7.765, 2.637], [3.408, 10.256, 3.197], [0.397, 0.048, 4.94], [10.005, 1.433, 8.538], [0.495, 1.994, 2.43], [2.481, 8.508, 6.142], [5.608, 0.607, 7.387], [2.337, 1.052, 7.431], [5.236, 6.979, 7.152], [6.799, 5.64, 1.439], [10.076, 4.929, 1.697], [7.585, 3.692, 7.058], [8.323, 0.178, 5.177], [7.802, 9.513, 8.4], [6.929, 3.331, 3.871], [8.812, 8.994, 2.453], [1.18, 4.374, 8.071], [4.29, 7.857, 0.848], [4.382, 3.615, 6.944], [6.399, 0.134, 2.429], [6.947, 2.14, 10.198], [4.289, 5.391, 3.842], [9.534, 10.939, 0.058], [5.865, 8.272, 3.829]], "O": [[7.976, 10.527, 1.288], [10.111, 1.288, 3.955], [3.267, 7.387, 7.646], [0.484, 6.37, 1.005], [3.252, 3.592, 11.053], [6.22, 2.494, 8.182], [1.279, 7.491, 4.775], [3.644, 9.209, 10.561], [2.79, 3.137, 8.217], [9.033, 2.033, 6.795], [8.547, 4.14, 5.191], [0.305, 0.636, 0.695], [2.319, 8.963, 1.884], [8.931, 1.725, 10.349], [1.801, 0.506, 3.473], [0.88, 0.496, 8.872], [5.155, 5.157, 8.172], [4.072, 1.616, 6.146], [0.09, 4.872, 6.354], [0.093, 3.035, 9.14], [3.132, 6.342, 10.843], [5.986, 3.835, 5.666], [0.585, 6.085, 9.071], [5.713, 1.246, 0.591], [6.443, 4.099, 10.835], [7.215, 1.364, 3.917], [0.969, 8.751, 9.938], [1.143, 2.001, 5.825], [5.548, 6.625, 5.146], [8.916, 7.161, 5.978], [2.482, 3.007, 2.58], [2.401, 5.912, 2.91], [7.644, 7.277, 2.894], [1.756, 10.401, 6.343], [2.935, 0.827, 0.152], [0.4, 3.511, 0.861], [6.57, 11.032, 9.381], [9.557, 10.466, 9.057], [5.917, 6.692, 10.925], [7.055, 10.501, 6.664], [6.578, 7.846, 8.37], [8.152, 4.529, 2.589], [3.919, 0.154, 8.435], [8.818, 6.05, 0.301], [8.503, 5.072, 8.252], [10.636, 9.311, 3.579], [0.328, 8.144, 7.232], [5.082, 6.721, 2.412], [10.225, 8.987, 0.879], [5.332, 3.956, 2.626], [4.472, 0.998, 3.133], [10.417, 6.358, 3.396], [7.405, 9.781, 3.895], [9.113, 7.737, 9.095], [5.141, 9.504, 2.118], [4.048, 9.07, 4.778], [3.074, 4.328, 5.234], [9.928, 10.38, 6.129], [0.001, 3.808, 3.54]], "Zn": [[2.25, 7.383, 9.328], [0.222, 9.731, 8.338]]}}, "structure_relaxed_by_dft": {"cubic_cell_side_angstrom": 11.072, "positions_angstrom": {"In": [[10.041, 6.406, 7.615], [10.408, 8.389, 5.413], [1.735, 10.094, 0.169], [2.96, 2.169, 4.43], [1.419, 2.129, 10.432], [4.687, 10.883, 10.316], [1.132, 5.339, 4.51], [10.306, 2.983, 5.323], [8.506, 6.007, 4.301], [2.05, 4.905, 1.098], [4.144, 2.35, 1.468], [7.522, 6.322, 9.591], [4.617, 4.956, 10.131], [10.48, 7.352, 10.6], [0.788, 7.765, 2.618], [3.403, 10.236, 3.191], [0.392, 0.044, 4.916], [9.97, 1.43, 8.517], [0.488, 1.996, 2.415], [2.473, 8.481, 6.136], [5.581, 0.587, 7.362], [2.327, 1.039, 7.419], [5.235, 6.961, 7.118], [6.776, 5.616, 1.426], [10.041, 4.924, 1.704], [7.549, 3.681, 7.036], [8.308, 0.181, 5.173], [7.787, 9.485, 8.369], [6.907, 3.315, 3.85], [8.797, 8.952, 2.446], [1.191, 4.365, 8.043], [4.26, 7.829, 0.851], [4.372, 3.596, 6.931], [6.389, 0.131, 2.416], [6.923, 2.13, 10.161], [4.282, 5.37, 3.834], [9.512, 10.91, 0.063], [5.853, 8.251, 3.812]], "O": [[7.948, 10.466, 1.267], [10.076, 1.295, 3.942], [3.264, 7.342, 7.622], [0.482, 6.349, 1.02], [3.234, 3.565, 11.008], [6.181, 2.485, 8.148], [1.288, 7.484, 4.746], [3.626, 9.157, 10.505], [2.792, 3.12, 8.222], [8.987, 2.013, 6.771], [8.517, 4.132, 5.184], [0.307, 0.637, 0.694], [2.327, 8.944, 1.871], [8.906, 1.732, 10.333], [1.798, 0.513, 3.458], [0.886, 0.487, 8.873], [5.159, 5.143, 8.14], [4.055, 1.605, 6.129], [0.084, 4.865, 6.337], [0.086, 3.032, 9.095], [3.115, 6.31, 10.817], [5.953, 3.832, 5.63], [0.583, 6.056, 9.062], [5.71, 1.239, 0.595], [6.417, 4.082, 10.8], [7.217, 1.357, 3.89], [0.956, 8.721, 9.901], [1.129, 1.997, 5.819], [5.575, 6.592, 5.122], [8.87, 7.158, 5.98], [2.473, 3.015, 2.57], [2.407, 5.904, 2.9], [7.613, 7.25, 2.866], [1.765, 10.378, 6.309], [2.942, 0.814, 0.175], [0.388, 3.501, 0.843], [6.556, 11.002, 9.352], [9.53, 10.439, 9.037], [5.885, 6.677, 10.891], [7.035, 10.46, 6.637], [6.538, 7.843, 8.36], [8.127, 4.504, 2.578], [3.9, 0.126, 8.418], [8.79, 6.029, 0.294], [8.462, 5.069, 8.22], [10.615, 9.325, 3.575], [0.342, 8.102, 7.202], [5.065, 6.705, 2.409], [10.232, 8.95, 0.895], [5.311, 3.944, 2.603], [4.471, 1.009, 3.142], [10.362, 6.375, 3.409], [7.401, 9.745, 3.891], [9.087, 7.723, 9.068], [5.124, 9.485, 2.1], [4.047, 9.041, 4.772], [3.057, 4.327, 5.241], [9.91, 10.346, 6.138], [11.072, 3.817, 3.523]], "Zn": [[2.263, 7.374, 9.31], [0.202, 9.696, 8.301]]}}, "run_times": ["melt and quench on the learned potential PET-MAD-S 1.6, 3 runs (99 atoms): 10,284 to 15,269 s each on 4 vCPUs (AMD EPYC, Intel Xeon).", "r²SCAN+rVV10 relaxation in VASP, 6 runs (99 atoms): 712 to 6,640 s each on 16 vCPUs (AMD EPYC, Intel Xeon).", "r²SCAN response to a field in VASP, 4 runs (99 atoms): 2,203 to 2,437 s each on 16 vCPUs (AMD EPYC).", "r²SCAN+rVV10 force constants in VASP, 4 runs (99 atoms): 1,058 to 1,965 s each on 16 vCPUs (AMD EPYC).", "r²SCAN+rVV10 elastic constants in VASP, 6 runs (99 atoms): 2,100 to 4,121 s each on 16 vCPUs (AMD EPYC, Intel Xeon).", "HSE06 levels in VASP, 4 runs (99 atoms): 229 to 376 s each on 16 vCPUs (AMD EPYC, Intel Xeon).", "r²SCAN optical spectrum in VASP, 4 runs (99 atoms): 1,467 to 3,694 s each on 16 vCPUs (AMD EPYC, Intel Xeon).", "melt and quench on the learned potential PET-MAD-S 1.6 (with VASP's single points, to correct its pressure), 3 runs (99 atoms): 2,911 to 13,406 s each on 16 vCPUs (AMD EPYC, Intel Xeon)."]}